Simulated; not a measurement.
{"formula": "SrSn2Te3", "space_group": "Pmc2_1", "property": "band gap", "method": {"name": "HSE06, without phonons or spin–orbit coupling, but for the values that name the coupling", "program": "dft", "known_error": "In our tests on 27 semiconductors to which it gave under 1 eV, HSE06 missed the measured gap by 0.2 eV on average."}, "notes": ["The change that spin–orbit coupling makes to the gap is from HSE06 made self-consistent with it.", "In our tests on 16 gaps under 4 eV, HSE06 with the coupling was 0.2 eV narrower than measured on average, and it can be 1 eV narrower in an ionic crystal.", "Coordinates of k are in the reciprocal axes of the conventional cell."], "structure": {"cell": {"a": 4.321, "b": 11.786, "c": 7.905}, "sites": [["Sr", "2a", 0, 0.1264, 0], ["Sn", "2a", 0, 0.1799, 0.4544], ["Sn", "2b", 0.5, 0.4918, 0.4885], ["Te", "2a", 0, 0.3723, 0.6864], ["Te", "2b", 0.5, 0.0628, 0.6878], ["Te", "2b", 0.5, 0.2944, 0.2055]], "relaxed_in": "r²SCAN+rVV10", "starting_structure": "a calculated one from the Alexandria database"}, "values": {"band_gap_eV": 0.9, "gap_type": "indirect, but nearly direct", "valence_top_at": "zone-boundary point k = (0.5, 0, 0)", "conduction_bottom_at": "Γ", "least_direct_gap_eV": 0.91, "least_direct_gap_at": "zone-boundary point k = (0.5, 0, 0)", "band_gap_with_spin_orbit_eV": 0.78, "gap_type_with_spin_orbit": "indirect", "least_direct_gap_with_spin_orbit_eV": 0.86}, "ground_state": {"method": "r²SCAN+rVV10", "program": "dft", "energy_above_hull_meV_per_atom": 83, "band_gap_eV": 0.72, "band_gap_with_spin_orbit_eV": 0.62, "magnetic_order": "none"}, "notes_on_the_results": {"notes": ["The remaining notes are on the crystal's structure and ground state.", "Another structure of this formula, one from Alexandria in space group Immm, lies 42 meV per atom below the crystal."]}, "run_times": {"this_property": ["HSE06 single point with band energies (12 atoms, 48 k-points, bands at 4 k-points): 73 s on 32 vCPUs (Intel Xeon).", "HSE06 single point with band energies (12 atoms, 18 k-points, bands at 3 k-points): 31 s on 16 vCPUs (Intel Xeon).", "HSE06+SOC single point with band energies (12 atoms, 18 k-points, bands at 3 k-points): 3.9 min on 32 vCPUs (Intel Xeon).", "Together these used 2.9 vCPU-hours."]}}